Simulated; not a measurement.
{"formula": "Mn3Sn3Te2O16", "space_group": "Cm", "property": "magnetic ground state among collinear orders", "method": {"name": "r²SCAN+U (U = 1.7 eV on Mn)", "program": "dft", "known_error": "On oxides and halides with a U in our tests, it told rightly whether a magnet has a net moment or is an antiferromagnet in 158 of 184, missed measured ordered moments by 0.3 μB on average, and gave an order to 10 of 11 that really have none. Its competing phases and elements may have used any of our builds. Put on one zero, their energies agreed within 0.13 meV per atom in nine of ten, but about one magnetic run in fifty ended in another state."}, "notes": ["The moments are spins alone, and a site's is that within a sphere whose radius is about 0.4 of its atom's shortest bond.", "A label such as Mn1 counts that element's sites, in the structure's order.", "The values with spin–orbit coupling rest on a further run, with no atom moved and the spins started along c. All the others leave it out.", "In our tests on oxides, the gap in r²SCAN with a U missed measured ones by 0.5 eV on average, and was about as often too wide as too narrow."], "caution": "Some of these results are doubtful; see the notes after them.", "values": {"magnetic_order": "ferrimagnetic", "kind_of_order_is_decided_in_this_method": false, "net_moment_μB_per_formula_unit": 5.0, "magnetisation_T": 0.19, "site_moments_μB": {"Mn1": 4.15, "Mn2": [3.4, -3.4], "O12": [0.04, -0.04]}, "with_spin_orbit": {"sizes_of_spin_moments_μB": {"Mn": {"from": 3.38, "to": 4.15}}, "net_spin_moment_μB_per_formula_unit": 5.0}, "without_it_on_the_same_k_points": {"sizes_of_spin_moments_μB": {"Mn": {"from": 3.38, "to": 4.15}}, "net_spin_moment_μB_per_formula_unit": 5.0}, "list_of_orders": [{"order": "spins opposed in all of the Mn2–Mn2 pairs at 3.03 Å, none at 3.09 Å, none of the Mn1–Mn2 pairs at 4.88 Å and half of the Mn2–Mn2 pairs at 5.47 Å", "energy_meV_per_magnetic_atom": -4.5}, {"order": "the ground state's order (spins opposed in all of the Mn2–Mn2 pairs at 3.03 Å, all at 3.09 Å, half of the Mn1–Mn2 pairs at 4.88 Å and all of the Mn2–Mn2 pairs at 5.47 Å)", "energy_meV_per_magnetic_atom": -2.9}, {"order": "spins opposed in all of the Mn2–Mn2 pairs at 3.03 Å, all at 3.09 Å, half of the Mn1–Mn2 pairs at 4.88 Å and none of the Mn2–Mn2 pairs at 5.47 Å", "energy_meV_per_magnetic_atom": -2.2}, {"order": "parallel spins", "energy_meV_per_magnetic_atom": 0}]}, "structure": {"cell": {"a": 10.96, "b": 6.11, "c": 9.199, "beta": 91.77}, "sites": [["Mn", "2a", 0, 0, 0], ["Mn", "4b", 0.08, 0.2531, 0.4977], ["Sn", "2a", 0.3331, 0, 0.5047], ["Sn", "4b", 0.254, 0.2526, 0.0009], ["Te", "2a", 0.5042, 0, 0.7779], ["Te", "2a", 0.8388, 0, 0.285], ["O", "2a", 0.1618, 0, 0.5824], ["O", "2a", 0.1752, 0, 0.0943], ["O", "2a", 0.3536, 0, 0.8978], ["O", "2a", 0.5004, 0, 0.4053], ["O", "2a", 0.6344, 0, 0.6341], ["O", "2a", 0.6945, 0, 0.1479], ["O", "2a", 0.8254, 0, 0.8904], ["O", "2a", 0.9913, 0, 0.3971], ["O", "4b", 0.0819, 0.2733, 0.8904], ["O", "4b", 0.2621, 0.2739, 0.3975], ["O", "4b", 0.4, 0.2829, 0.1532], ["O", "4b", 0.4249, 0.2128, 0.6516]], "relaxed_in": "r²SCAN+U (U = 1.7 eV on Mn)", "starting_structure": "a calculated one from the Alexandria database"}, "ground_state": {"method": "r²SCAN+U", "program": "dft", "energy_above_hull_meV_per_atom": 140}, "notes_on_the_results": {"notes": ["By their coarse meshes of k-points, the list's energies can be several meV off.", "The magnetic order is undecided, since the lowest states are too close to rank with confidence. One of them has opposed spins and no net moment, and the values are for another. Spins are opposed in all of the Mn2–Mn2 pairs at 3.02 Å and in all at 3.09 Å.", "No state is clearly lower than this one, of those found from 13 collinear starts. The list's distances and energies, per Mn, are from rougher runs with fewer k-points, on the structure relaxed from parallel spins. With the two compared states relaxed and with the full k-points, this state lies 5.0 meV per Mn below parallel spins. The list leaves out further states, from −1.1 up.", "The electrons with a U may settle in several states, and this is the lowest that a search found in this cell."]}}